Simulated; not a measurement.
{"formula": "NbV4Sn", "space_group": "F-43m", "property": "Bader charges", "method": {"name": "r²SCAN, with Bader's analysis of the density", "program": "our DFT code", "known_error": "In our tests on over 100 crystals, our DFT code's and VASP's mean charges of an element differed by 0.01 e in the median, and by about 0.3 e at most, in perchlorates, where our DFT code's match a calculation with all the electrons."}, "notes": ["A Bader charge is not an oxidation state: in a salt it's usually smaller, and in an alloy it also counts how the atoms share the space.", "Our own script averages the atoms' charges, and gives any maximum of the density on a bond between two like atoms of a non-metal or metalloid to those atoms.", "Electrons between the atoms, as in an electride, count as an atom's unless the density has a maximum there.", "The values leave out spin–orbit coupling."], "caution": "The crystal's structure or ground state is in some doubt; see the notes after the results.", "structure": {"cell": {"a": 7.156}, "sites": [["Nb", "4a", 0, 0, 0], ["V", "16e", 0.6274, 0.6274, 0.6274], ["Sn", "4c", 0.25, 0.25, 0.25]], "relaxed_in": "r²SCAN", "starting_structure": "a calculated one from the Alexandria database"}, "values": {"mean_charges_e": {"Nb": 0.36, "V": 0.07, "Sn": -0.62}, "mean_basin_volumes_Å3": {"Nb": 17.4, "V": 13.2, "Sn": 21.7}}, "ground_state": {"method": "r²SCAN", "program": "our DFT code", "energy_above_hull_meV_per_atom": 103, "magnetic_order": "ferromagnetic", "kind_of_order_is_decided_in_this_method": false}, "notes_on_the_results": {"notes": ["The remaining notes are on the crystal's structure and ground state.", "The magnetic order is undecided, since the lowest states are too close to rank with confidence. DFT often gives a metal weak moments that the real one lacks, so this one's may not be real."]}, "run_times": {"this_property": ["Our DFT code, r²SCAN single point with Bader charges (6 atoms, 1,024 k-points, spin-polarised): 37 s on 4 vCPUs (AMD EPYC)."]}}